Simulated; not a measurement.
{"formula": "LiB3O5", "space_group": "Pna2_1", "property": "an insulator's gap by GW with its levels iterated, and r²SCAN's screening held", "method": {"name": "evGW₀, starting from the crystal as relaxed in r²SCAN", "program": "VASP 6.6.1; our DFT code", "as_run": ["evGW₀, by VASP on top of our DFT code's G₀W₀, on the structure that r²SCAN relaxed in our DFT code, without spin–orbit coupling or phonons. The levels in G are iterated, while the orbitals and the screening stay r²SCAN's."], "by_quantity": ["band gap, least direct gap: evGW₀"], "in_general": "The quasiparticle levels are put back into the Green's function until they reproduce themselves, while the orbitals and the screening stay r²SCAN's. That suits s and p semiconductors, and fails where r²SCAN's bands are poor. Spin–orbit coupling and phonons are left out. On nine simple solids it missed measured gaps, with phonons' effect removed, by 0.1 eV on average and 0.4 at worst. Our DFT code calculates the first step and VASP the further cycles. Our own scripts extrapolate the first step in plane waves and k-points, add the cycles' change, and interpolate onto denser bands."}, "notes": ["evGW₀, by VASP on top of our DFT code's G₀W₀, on the structure that r²SCAN relaxed in our DFT code, without spin–orbit coupling or phonons. The levels in G are iterated, while the orbitals and the screening stay r²SCAN's."], "caution": "Some of these results are doubtful; see the notes after them.", "values": {"band_gap_by_evGW₀_in_eV": 10.36, "least_direct_gap_by_evGW₀_in_eV": 10.36}, "structure": {"cell": {"a": 8.384, "b": 7.346, "c": 5.188}, "sites": [["Li", "4a", 0.0826, 0.0684, 0], ["B", "4a", 0.0093, 0.6647, 0.1367], ["B", "4a", 0.1576, 0.7486, 0.7589], ["B", "4a", 0.1949, 0.4422, 0.9405], ["O", "4a", 0.0589, 0.7986, 0.9628], ["O", "4a", 0.0853, 0.5032, 0.141], ["O", "4a", 0.1164, 0.2941, 0.7932], ["O", "4a", 0.1601, 0.8733, 0.5635], ["O", "4a", 0.2405, 0.5901, 0.7595]], "relaxed_in": "r²SCAN", "starting_structure": "a measured one from the Crystallography Open Database"}, "notes_on_the_results": {"notes": ["Band gap by evGW₀: 10.36 eV, direct, at Γ. Other k-points, in another valley or along a flat band, lie so near an edge in energy that whether the gap is direct is too close to tell. Taken at face value, the valence band is 0.02 eV lower at a point near k = (0, 0.33, 0) than at Γ. Here k is in the reciprocal axes of the conventional cell.", "Between the two edge states r²SCAN gives a gap of 7.16 eV, one step of GW from it gives 10.01 and evGW₀ gives 10.36.", "One step keeps only the share Z of the correction, 0.82 at the top and 0.87 at the bottom, and iterating the levels restores part of the rest.", "Convergence: the first step is our DFT code's, extrapolated in its k-mesh and basis, with a remainder that is fitted to higher cutoffs in small cells. What the cycles add to it is VASP's, on 8 k-points with the screening cut off at 100 eV. The numerical error is about ±0.12 eV, its largest part from the first step's extrapolations."], "on_the_method": {"caveats": ["The numerical error is about ±0.12 eV, its largest part from the first step's extrapolations."], "uncertainty_of_the_calculation": {"band gap": "0.12 eV"}}}, "run_times": {"this_calculation": ["Our DFT code, G₀W₀@r²SCAN quasiparticle energies with their ground state, 4 runs (36 atoms): from 2.3 min (2 k-points, 810 bands, 100 eV screening cutoff) to 18 min (2 k-points, 1,622 bands, 165 eV screening cutoff) on 4 vCPUs, summing to 39 min.", "Our DFT code, G₀W₀@r²SCAN quasiparticle energies with their ground state, 2 runs (36 atoms): 17 min (2 k-points, 3,126 bands, 260 eV screening cutoff) and 25 min (24 k-points, 810 bands, 100 eV screening cutoff) on 16 vCPUs (Intel Xeon).", "Our DFT code, r²SCAN single point with band energies (36 atoms, 45 k-points, bands at 10 k-points): 13 s on 16 vCPUs (Intel Xeon).", "Our DFT code, r²SCAN single point with band energies (36 atoms, 45 k-points, bands at 1 k-point): 14 s on 4 vCPUs (AMD EPYC)."]}}